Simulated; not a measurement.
{"formula": "SrAu2ZnSn", "space_group": "I-4m2", "property": "surface energy and work function", "of": {"face": "(1 0 1)", "terminations": ["Zn, with Au at 0.55 Å beneath it as cut", "Sr, with Sn at 1.04 Å beneath it as cut"]}, "method": {"name": "r²SCAN on a slab", "program": "dft", "known_error": "In our r²SCAN tests, work functions were 0.2 eV too low on average and up to 0.7 (37 faces of 16 crystals), and five elements' mean surface energies within 21% of measurement; compounds' are untested."}, "notes": ["The surface stress is rough: in our test on one face of a metal, it went from 0.8 to 1.9 N/m with the mesh and the thickness.", "The cut breaks 14.3 Sr–Au (3.42 Å), 10.7 Sr–Zn (3.69 Å), 7.2 Zn–Sn (3.13 Å), 3.6 Au–Sn (2.72 Å), 3.6 Au–Zn (2.72 Å) and 3.6 Sr–Sn (3.69 Å) bonds per nm², for the two new faces together.", "The slab's two sides differ, so its energy and stress are their means, and any pair of numbers is in the order of the terminations.", "The slab is bare and stoichiometric. A learned potential (PET-OMat) chose its cut and starting positions, from which r²SCAN relaxed it, with its middle held. A reconstruction may have been missed, and no other thickness was tried.", "The values leave out spin–orbit coupling."], "structure": {"cell": {"a": 4.431, "c": 11.805}, "sites": [["Sr", "2a", 0, 0, 0], ["Au", "4e", 0, 0, 0.3835], ["Zn", "2c", 0, 0.5, 0.25], ["Sn", "2d", 0, 0.5, 0.75]], "relaxed_in": "r²SCAN", "starting_structure": "a calculated one from the Alexandria database", "slab": {"atoms": 20, "thickness_A": 16.6, "surface_cell": {"a": 4.43, "b": 6.68, "gamma": 109.4}}}, "values": {"mean_surface_energy_J_per_m2": 0.81, "work_function_eV": [4.19, 2.65], "mean_tensile_surface_stress_averaged_over_directions_N_per_m": -0.2, "outer_atoms_move_out_from_slab_middle_A": [{"Zn": -0.45}, {"Sr": -0.36}]}, "ground_state": {"method": "r²SCAN", "program": "dft", "energy_above_hull_meV_per_atom": 39, "magnetic_order": "none"}, "notes_on_the_results": {"notes": ["Another cut of this face gives 0.84 J/m², as the mean of its two sides."]}, "run_times": {"this_property": ["The learned potential PET-OMat, first guess at the structure, which DFT may not use (5 atoms): 6 s on 4 vCPUs (AMD EPYC).", "The learned potential PET-OMat, screening and relaxations of candidate slabs, 3 runs (at most 112 atoms): from 27 s (1 face) to 3.2 min (13 faces) on 16 vCPUs (AMD EPYC), summing to 4.1 min.", "r²SCAN relaxation in a fixed cell, 5 runs (cell with vacuum): from 34 s (15 atoms, 81 k-points, 4 steps) to 4.4 min (40 atoms, 30 k-points, 6 steps) on 16 vCPUs, summing to 10 min.", "r²SCAN single point, 7 runs: from 40 s (15 atoms, 169 k-points, cell with vacuum) to 3.7 min (40 atoms, 63 k-points, cell with vacuum) on 16 vCPUs (Intel Xeon), summing to 13 min.", "r²SCAN single point, 3 runs (5 atoms): from 92 s (1,859 k-points) to 3.0 min (1,944 k-points) on 4 vCPUs (Intel Xeon), summing to 6.7 min.", "Together these used 7.8 vCPU-hours.", "These runs were for 5 cuts of its faces together."]}}